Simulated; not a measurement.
{"series": "on β-Si₃N₄(0001) with 6.0 NH₂ and 6.0 NH per nm²: SiMe₃L binds at N–H and loses L as HL", "what_changes": "the ligand L", "about": "These values are gathered from the members' own records, and the series may have further members that aren't given here. A pair of members is compared in the methods that have both. The methods disagree on it if two put it in opposite orders, each by more than any stated margin, and it's otherwise too close to tell if one is within that margin. Signs are counted likewise. A percentage is null where the mean size is within the margin. Agreement between methods doesn't show that they're right.", "quantities": [{"quantity": "the barrier from the lowest earlier minimum on the surface to the saddle, in eV", "methods_and_checks": ["Plane-wave PAW DFT on slabs in the DFT code, with no zero-point terms. A learned potential proposed the structures, r²SCAN+rVV10 converged them, and any other method is a single point on those. This sort of step missed our check against measurements. Against 4 measured apparent activation energies, of silanes with silica's OH and of water with Al–CH₃, with zero-point terms added, r²SCAN+rVV10 was off by 0.27 eV on average (31% of their mean size), and too low in 2. On the same structures the error was 0.26 eV (30%) in HSE06-D3(BJ), 0.28 eV (33%) in rev-vdW-DF2, 0.48 eV (56%) in RPBE. Of 5 differences over 0.3 eV between those cases, r²SCAN+rVV10 had the right sign in 3, and was off by 0.45 eV (55%) on average. One reference was measured in supercritical CO₂, and one is our slope through two measured rates. No barrier of a metal precursor, or on a nitride, was checked. As a rough test of energies, one molecule's ligand exchanges in r²SCAN+rVV10 released this share of a whole cycle's measured heat, which includes the film's condensation: 72% for Al₂O₃. RPBE has no dispersion term, so can put a state that dispersion binds, as it does a large adsorbed molecule, far too high. The methods' agreement is therefore also counted without it. A value “on a cluster” is a hybrid's on the slab, corrected to the named method on a cluster that is cut from it, and so isn't independent of that hybrid's."], "members": [{"member": "Cl", "r²SCAN+rVV10": 1.04, "CCSD(T) on a cluster": 1.06, "HSE06-D3(BJ)": 1.02, "rev-vdW-DF2": 1.04, "RPBE": 1.66, "ωB97M-V": 1.1}, {"member": "NC₄H₈", "r²SCAN+rVV10": 1.65, "CCSD(T) on a cluster": 1.69, "HSE06-D3(BJ)": 1.63, "rev-vdW-DF2": 1.59, "RPBE": 2.21, "ωB97M-V": 1.71}, {"member": "NEt₂", "note": "Its own record lists a doubt.", "r²SCAN+rVV10": 1.8, "CCSD(T) on a cluster": 1.85, "HSE06-D3(BJ)": 1.8, "rev-vdW-DF2": 1.77, "RPBE": 2.42, "ωB97M-V": 1.85}, {"member": "NHSiMe₃", "r²SCAN+rVV10": 2.1, "CCSD(T) on a cluster": 2.19, "HSE06-D3(BJ)": 2.15, "rev-vdW-DF2": 2.06, "RPBE": 2.57, "ωB97M-V": 2.15}, {"member": "NMe₂", "r²SCAN+rVV10": 1.6, "CCSD(T) on a cluster": 1.63, "HSE06-D3(BJ)": 1.61, "rev-vdW-DF2": 1.57, "RPBE": 2.22, "ωB97M-V": 1.65}, {"member": "OMe", "r²SCAN+rVV10": 1.41, "CCSD(T) on a cluster": 1.54, "HSE06-D3(BJ)": 1.38, "rev-vdW-DF2": 1.37, "RPBE": 2.01, "ωB97M-V": 1.47}], "agreement": {"margin": 0.03, "all methods but CCSD(T) on a cluster and RPBE": {"on_each_member's_sign": {"agree": 6, "disagree": 0}, "on_each_pair's_order": {"agree": 14, "disagree": 0, "too_close_to_tell": 1}}, "all methods": {"on_each_member's_sign": {"agree": 6, "disagree": 0}, "on_each_pair's_order": {"agree": 14, "disagree": 0, "too_close_to_tell": 1}}, "HSE06-D3(BJ) against r²SCAN+rVV10": {"on_each_member's_sign": {"agree": 6, "disagree": 0}, "on_each_pair's_order": {"agree": 14, "disagree": 0, "too_close_to_tell": 1}, "mean_difference": -0.00167, "mean_absolute_difference_as_percent_of_the_mean_size": 1.4, "mean_absolute_difference_in_changes_between_members_as_percent_of_their_mean_size": 7.8}, "rev-vdW-DF2 against r²SCAN+rVV10": {"on_each_member's_sign": {"agree": 6, "disagree": 0}, "on_each_pair's_order": {"agree": 14, "disagree": 0, "too_close_to_tell": 1}, "mean_difference": -0.0333, "mean_absolute_difference_as_percent_of_the_mean_size": 2.1, "mean_absolute_difference_in_changes_between_members_as_percent_of_their_mean_size": 5.2}, "ωB97M-V against r²SCAN+rVV10": {"on_each_member's_sign": {"agree": 6, "disagree": 0}, "on_each_pair's_order": {"agree": 15, "disagree": 0}, "mean_difference": 0.055, "mean_absolute_difference_as_percent_of_the_mean_size": 3.4, "mean_absolute_difference_in_changes_between_members_as_percent_of_their_mean_size": 1.4}, "CCSD(T) on a cluster against r²SCAN+rVV10": {"on_each_member's_sign": {"agree": 6, "disagree": 0}, "on_each_pair's_order": {"agree": 15, "disagree": 0}, "mean_difference": 0.06, "mean_absolute_difference_as_percent_of_the_mean_size": 3.7, "mean_absolute_difference_in_changes_between_members_as_percent_of_their_mean_size": 11.3}, "RPBE against r²SCAN+rVV10": {"on_each_member's_sign": {"agree": 6, "disagree": 0}, "on_each_pair's_order": {"agree": 14, "disagree": 0, "too_close_to_tell": 1}, "mean_difference": 0.582, "mean_absolute_difference_as_percent_of_the_mean_size": 36.4, "mean_absolute_difference_in_changes_between_members_as_percent_of_their_mean_size": 14.6}}}, {"quantity": "the largest rise on the whole way from the reactants to the products, any desorption included, in eV", "methods_and_checks": ["Plane-wave PAW DFT on slabs in the DFT code, with no zero-point terms. A learned potential proposed the structures, r²SCAN+rVV10 converged them, and any other method is a single point on those. This sort of step missed our check against measurements. Against 4 measured apparent activation energies, of silanes with silica's OH and of water with Al–CH₃, with zero-point terms added, r²SCAN+rVV10 was off by 0.27 eV on average (31% of their mean size), and too low in 2. On the same structures the error was 0.26 eV (30%) in HSE06-D3(BJ), 0.28 eV (33%) in rev-vdW-DF2, 0.48 eV (56%) in RPBE. Of 5 differences over 0.3 eV between those cases, r²SCAN+rVV10 had the right sign in 3, and was off by 0.45 eV (55%) on average. One reference was measured in supercritical CO₂, and one is our slope through two measured rates. No barrier of a metal precursor, or on a nitride, was checked. As a rough test of energies, one molecule's ligand exchanges in r²SCAN+rVV10 released this share of a whole cycle's measured heat, which includes the film's condensation: 72% for Al₂O₃. RPBE has no dispersion term, so can put a state that dispersion binds, as it does a large adsorbed molecule, far too high. The methods' agreement is therefore also counted without it. A value “on a cluster” is a hybrid's on the slab, corrected to the named method on a cluster that is cut from it, and so isn't independent of that hybrid's."], "members": [{"member": "Cl", "r²SCAN+rVV10": 1.04, "CCSD(T) on a cluster": 1.06, "HSE06-D3(BJ)": 1.02, "rev-vdW-DF2": 1.04, "RPBE": 1.83, "ωB97M-V": 1.1}, {"member": "NC₄H₈", "r²SCAN+rVV10": 1.65, "CCSD(T) on a cluster": 1.69, "HSE06-D3(BJ)": 1.63, "rev-vdW-DF2": 1.59, "RPBE": 2.58, "ωB97M-V": 1.71}, {"member": "NEt₂", "note": "Its own record lists a doubt.", "r²SCAN+rVV10": 1.8, "CCSD(T) on a cluster": 1.85, "HSE06-D3(BJ)": 1.8, "rev-vdW-DF2": 1.77, "RPBE": 2.86, "ωB97M-V": 1.85}, {"member": "NHSiMe₃", "r²SCAN+rVV10": 2.1, "CCSD(T) on a cluster": 2.19, "HSE06-D3(BJ)": 2.15, "rev-vdW-DF2": 2.06, "RPBE": 2.98, "ωB97M-V": 2.15}, {"member": "NMe₂", "r²SCAN+rVV10": 1.6, "CCSD(T) on a cluster": 1.63, "HSE06-D3(BJ)": 1.61, "rev-vdW-DF2": 1.57, "RPBE": 2.48, "ωB97M-V": 1.65}, {"member": "OMe", "r²SCAN+rVV10": 1.41, "CCSD(T) on a cluster": 1.54, "HSE06-D3(BJ)": 1.38, "rev-vdW-DF2": 1.37, "RPBE": 2.22, "ωB97M-V": 1.47}], "agreement": {"margin": 0.03, "all methods but CCSD(T) on a cluster and RPBE": {"on_each_member's_sign": {"agree": 6, "disagree": 0}, "on_each_pair's_order": {"agree": 14, "disagree": 0, "too_close_to_tell": 1}}, "all methods": {"on_each_member's_sign": {"agree": 6, "disagree": 0}, "on_each_pair's_order": {"agree": 14, "disagree": 0, "too_close_to_tell": 1}}, "HSE06-D3(BJ) against r²SCAN+rVV10": {"on_each_member's_sign": {"agree": 6, "disagree": 0}, "on_each_pair's_order": {"agree": 14, "disagree": 0, "too_close_to_tell": 1}, "mean_difference": -0.00167, "mean_absolute_difference_as_percent_of_the_mean_size": 1.4, "mean_absolute_difference_in_changes_between_members_as_percent_of_their_mean_size": 7.8}, "rev-vdW-DF2 against r²SCAN+rVV10": {"on_each_member's_sign": {"agree": 6, "disagree": 0}, "on_each_pair's_order": {"agree": 14, "disagree": 0, "too_close_to_tell": 1}, "mean_difference": -0.0333, "mean_absolute_difference_as_percent_of_the_mean_size": 2.1, "mean_absolute_difference_in_changes_between_members_as_percent_of_their_mean_size": 5.2}, "ωB97M-V against r²SCAN+rVV10": {"on_each_member's_sign": {"agree": 6, "disagree": 0}, "on_each_pair's_order": {"agree": 15, "disagree": 0}, "mean_difference": 0.055, "mean_absolute_difference_as_percent_of_the_mean_size": 3.4, "mean_absolute_difference_in_changes_between_members_as_percent_of_their_mean_size": 1.4}, "CCSD(T) on a cluster against r²SCAN+rVV10": {"on_each_member's_sign": {"agree": 6, "disagree": 0}, "on_each_pair's_order": {"agree": 15, "disagree": 0}, "mean_difference": 0.06, "mean_absolute_difference_as_percent_of_the_mean_size": 3.7, "mean_absolute_difference_in_changes_between_members_as_percent_of_their_mean_size": 11.3}, "RPBE against r²SCAN+rVV10": {"on_each_member's_sign": {"agree": 6, "disagree": 0}, "on_each_pair's_order": {"agree": 15, "disagree": 0}, "mean_difference": 0.892, "mean_absolute_difference_as_percent_of_the_mean_size": 55.7, "mean_absolute_difference_in_changes_between_members_as_percent_of_their_mean_size": 26.2}}}, {"quantity": "the saddle's energy from the gas, in eV", "methods_and_checks": ["Plane-wave PAW DFT on slabs in the DFT code, with no zero-point terms. A learned potential proposed the structures, r²SCAN+rVV10 converged them, and any other method is a single point on those. This sort of step missed our check against measurements. Against 4 measured apparent activation energies, of silanes with silica's OH and of water with Al–CH₃, with zero-point terms added, r²SCAN+rVV10 was off by 0.27 eV on average (31% of their mean size), and too low in 2. On the same structures the error was 0.26 eV (30%) in HSE06-D3(BJ), 0.28 eV (33%) in rev-vdW-DF2, 0.48 eV (56%) in RPBE. Of 5 differences over 0.3 eV between those cases, r²SCAN+rVV10 had the right sign in 3, and was off by 0.45 eV (55%) on average. One reference was measured in supercritical CO₂, and one is our slope through two measured rates. No barrier of a metal precursor, or on a nitride, was checked. As a rough test of energies, one molecule's ligand exchanges in r²SCAN+rVV10 released this share of a whole cycle's measured heat, which includes the film's condensation: 72% for Al₂O₃. RPBE has no dispersion term, so can put a state that dispersion binds, as it does a large adsorbed molecule, far too high. The methods' agreement is therefore also counted without it. A value “on a cluster” is a hybrid's on the slab, corrected to the named method on a cluster that is cut from it, and so isn't independent of that hybrid's."], "members": [{"member": "Cl", "r²SCAN+rVV10": 0.6, "CCSD(T) on a cluster": 0.59, "HSE06-D3(BJ)": 0.5, "rev-vdW-DF2": 0.64, "RPBE": 1.83, "ωB97M-V": 0.63}, {"member": "NC₄H₈", "r²SCAN+rVV10": 1.0, "CCSD(T) on a cluster": 1.0, "HSE06-D3(BJ)": 0.92, "rev-vdW-DF2": 1.03, "RPBE": 2.58, "ωB97M-V": 1.01}, {"member": "NEt₂", "note": "Its own record lists a doubt.", "r²SCAN+rVV10": 1.17, "CCSD(T) on a cluster": 1.17, "HSE06-D3(BJ)": 1.12, "rev-vdW-DF2": 1.22, "RPBE": 2.79, "ωB97M-V": 1.17}, {"member": "NHSiMe₃", "r²SCAN+rVV10": 1.46, "CCSD(T) on a cluster": 1.5, "HSE06-D3(BJ)": 1.4, "rev-vdW-DF2": 1.51, "RPBE": 2.98, "ωB97M-V": 1.47}, {"member": "NMe₂", "r²SCAN+rVV10": 1.08, "CCSD(T) on a cluster": 1.09, "HSE06-D3(BJ)": 1.02, "rev-vdW-DF2": 1.11, "RPBE": 2.48, "ωB97M-V": 1.1}, {"member": "OMe", "r²SCAN+rVV10": 0.92, "CCSD(T) on a cluster": 1.02, "HSE06-D3(BJ)": 0.84, "rev-vdW-DF2": 0.93, "RPBE": 2.22, "ωB97M-V": 0.96}], "agreement": {"margin": 0.03, "all methods but CCSD(T) on a cluster and RPBE": {"on_each_member's_sign": {"agree": 6, "disagree": 0}, "on_each_pair's_order": {"agree": 15, "disagree": 0}}, "all methods": {"on_each_member's_sign": {"agree": 6, "disagree": 0}, "on_each_pair's_order": {"agree": 13, "disagree": 1, "too_close_to_tell": 1}}, "HSE06-D3(BJ) against r²SCAN+rVV10": {"on_each_member's_sign": {"agree": 6, "disagree": 0}, "on_each_pair's_order": {"agree": 15, "disagree": 0}, "mean_difference": -0.0717, "mean_absolute_difference_as_percent_of_the_mean_size": 6.9, "mean_absolute_difference_in_changes_between_members_as_percent_of_their_mean_size": 6.4}, "rev-vdW-DF2 against r²SCAN+rVV10": {"on_each_member's_sign": {"agree": 6, "disagree": 0}, "on_each_pair's_order": {"agree": 15, "disagree": 0}, "mean_difference": 0.035, "mean_absolute_difference_as_percent_of_the_mean_size": 3.4, "mean_absolute_difference_in_changes_between_members_as_percent_of_their_mean_size": 5.3}, "ωB97M-V against r²SCAN+rVV10": {"on_each_member's_sign": {"agree": 6, "disagree": 0}, "on_each_pair's_order": {"agree": 15, "disagree": 0}, "mean_difference": 0.0183, "mean_absolute_difference_as_percent_of_the_mean_size": 1.8, "mean_absolute_difference_in_changes_between_members_as_percent_of_their_mean_size": 5.3}, "CCSD(T) on a cluster against r²SCAN+rVV10": {"on_each_member's_sign": {"agree": 6, "disagree": 0}, "on_each_pair's_order": {"agree": 14, "disagree": 0, "too_close_to_tell": 1}, "mean_difference": 0.0233, "mean_absolute_difference_as_percent_of_the_mean_size": 2.6, "mean_absolute_difference_in_changes_between_members_as_percent_of_their_mean_size": 13.3}, "RPBE against r²SCAN+rVV10": {"on_each_member's_sign": {"agree": 6, "disagree": 0}, "on_each_pair's_order": {"agree": 14, "disagree": 1}, "mean_difference": 1.44, "mean_absolute_difference_as_percent_of_the_mean_size": 138.8, "mean_absolute_difference_in_changes_between_members_as_percent_of_their_mean_size": 56.7}}}, {"quantity": "the adsorption energy, in eV", "methods_and_checks": ["Plane-wave PAW DFT on slabs in the DFT code, with no zero-point terms. A learned potential proposed the structures, r²SCAN+rVV10 converged them, and any other method is a single point on those. This sort of step missed our check against measurements. Against 4 measured apparent activation energies, of silanes with silica's OH and of water with Al–CH₃, with zero-point terms added, r²SCAN+rVV10 was off by 0.27 eV on average (31% of their mean size), and too low in 2. On the same structures the error was 0.26 eV (30%) in HSE06-D3(BJ), 0.28 eV (33%) in rev-vdW-DF2, 0.48 eV (56%) in RPBE. Of 5 differences over 0.3 eV between those cases, r²SCAN+rVV10 had the right sign in 3, and was off by 0.45 eV (55%) on average. One reference was measured in supercritical CO₂, and one is our slope through two measured rates. No barrier of a metal precursor, or on a nitride, was checked. As a rough test of energies, one molecule's ligand exchanges in r²SCAN+rVV10 released this share of a whole cycle's measured heat, which includes the film's condensation: 72% for Al₂O₃. RPBE has no dispersion term, so can put a state that dispersion binds, as it does a large adsorbed molecule, far too high. The methods' agreement is therefore also counted without it. A value “on a cluster” is a hybrid's on the slab, corrected to the named method on a cluster that is cut from it, and so isn't independent of that hybrid's."], "members": [{"member": "Cl", "r²SCAN+rVV10": -0.44, "CCSD(T) on a cluster": -0.47, "HSE06-D3(BJ)": -0.52, "rev-vdW-DF2": -0.4, "RPBE": 0.16, "ωB97M-V": -0.47}, {"member": "NC₄H₈", "r²SCAN+rVV10": -0.65, "CCSD(T) on a cluster": -0.69, "HSE06-D3(BJ)": -0.71, "rev-vdW-DF2": -0.56, "RPBE": 0.37, "ωB97M-V": -0.7}, {"member": "NEt₂", "note": "Its own record lists a doubt.", "r²SCAN+rVV10": -0.63, "CCSD(T) on a cluster": -0.68, "HSE06-D3(BJ)": -0.69, "rev-vdW-DF2": -0.54, "RPBE": 0.37, "ωB97M-V": -0.68}, {"member": "NHSiMe₃", "r²SCAN+rVV10": -0.64, "CCSD(T) on a cluster": -0.69, "HSE06-D3(BJ)": -0.74, "rev-vdW-DF2": -0.55, "RPBE": 0.41, "ωB97M-V": -0.68}, {"member": "NMe₂", "r²SCAN+rVV10": -0.52, "CCSD(T) on a cluster": -0.54, "HSE06-D3(BJ)": -0.58, "rev-vdW-DF2": -0.46, "RPBE": 0.26, "ωB97M-V": -0.55}, {"member": "OMe", "r²SCAN+rVV10": -0.49, "CCSD(T) on a cluster": -0.52, "HSE06-D3(BJ)": -0.54, "rev-vdW-DF2": -0.43, "RPBE": 0.22, "ωB97M-V": -0.51}], "agreement": {"margin": 0.03, "all methods but CCSD(T) on a cluster and RPBE": {"on_each_member's_sign": {"agree": 6, "disagree": 0}, "on_each_pair's_order": {"agree": 10, "disagree": 0, "too_close_to_tell": 5}}, "all methods": {"on_each_member's_sign": {"agree": 0, "disagree": 6}, "on_each_pair's_order": {"agree": 0, "disagree": 13, "too_close_to_tell": 2}}, "HSE06-D3(BJ) against r²SCAN+rVV10": {"on_each_member's_sign": {"agree": 6, "disagree": 0}, "on_each_pair's_order": {"agree": 10, "disagree": 0, "too_close_to_tell": 5}, "mean_difference": -0.0683, "mean_absolute_difference_as_percent_of_the_mean_size": 12.2, "mean_absolute_difference_in_changes_between_members_as_percent_of_their_mean_size": 19.3}, "rev-vdW-DF2 against r²SCAN+rVV10": {"on_each_member's_sign": {"agree": 6, "disagree": 0}, "on_each_pair's_order": {"agree": 10, "disagree": 0, "too_close_to_tell": 5}, "mean_difference": 0.0717, "mean_absolute_difference_as_percent_of_the_mean_size": 12.8, "mean_absolute_difference_in_changes_between_members_as_percent_of_their_mean_size": 23.0}, "ωB97M-V against r²SCAN+rVV10": {"on_each_member's_sign": {"agree": 6, "disagree": 0}, "on_each_pair's_order": {"agree": 11, "disagree": 0, "too_close_to_tell": 4}, "mean_difference": -0.0367, "mean_absolute_difference_as_percent_of_the_mean_size": 6.5, "mean_absolute_difference_in_changes_between_members_as_percent_of_their_mean_size": 13.7}, "CCSD(T) on a cluster against r²SCAN+rVV10": {"on_each_member's_sign": {"agree": 6, "disagree": 0}, "on_each_pair's_order": {"agree": 11, "disagree": 0, "too_close_to_tell": 4}, "mean_difference": -0.0367, "mean_absolute_difference_as_percent_of_the_mean_size": 6.5, "mean_absolute_difference_in_changes_between_members_as_percent_of_their_mean_size": 13.7}, "RPBE against r²SCAN+rVV10": {"on_each_member's_sign": {"agree": 0, "disagree": 6}, "on_each_pair's_order": {"agree": 0, "disagree": 11, "too_close_to_tell": 4}, "mean_difference": 0.86, "mean_absolute_difference_as_percent_of_the_mean_size": 153.1, "mean_absolute_difference_in_changes_between_members_as_percent_of_their_mean_size": 211.2}}}, {"quantity": "the reaction energy, in eV", "methods_and_checks": ["Plane-wave PAW DFT on slabs in the DFT code, with no zero-point terms. A learned potential proposed the structures, r²SCAN+rVV10 converged them, and any other method is a single point on those. This sort of step missed our check against measurements. Against 4 measured apparent activation energies, of silanes with silica's OH and of water with Al–CH₃, with zero-point terms added, r²SCAN+rVV10 was off by 0.27 eV on average (31% of their mean size), and too low in 2. On the same structures the error was 0.26 eV (30%) in HSE06-D3(BJ), 0.28 eV (33%) in rev-vdW-DF2, 0.48 eV (56%) in RPBE. Of 5 differences over 0.3 eV between those cases, r²SCAN+rVV10 had the right sign in 3, and was off by 0.45 eV (55%) on average. One reference was measured in supercritical CO₂, and one is our slope through two measured rates. No barrier of a metal precursor, or on a nitride, was checked. As a rough test of energies, one molecule's ligand exchanges in r²SCAN+rVV10 released this share of a whole cycle's measured heat, which includes the film's condensation: 72% for Al₂O₃. RPBE has no dispersion term, so can put a state that dispersion binds, as it does a large adsorbed molecule, far too high. The methods' agreement is therefore also counted without it. A value “on a cluster” is a hybrid's on the slab, corrected to the named method on a cluster that is cut from it, and so isn't independent of that hybrid's."], "members": [{"member": "Cl", "r²SCAN+rVV10": 0.34, "CCSD(T) on a cluster": 0.21, "HSE06-D3(BJ)": 0.2, "rev-vdW-DF2": 0.35, "RPBE": 0.99, "ωB97M-V": 0.27}, {"member": "NC₄H₈", "r²SCAN+rVV10": -0.3, "CCSD(T) on a cluster": -0.33, "HSE06-D3(BJ)": -0.44, "rev-vdW-DF2": -0.24, "RPBE": 0.19, "ωB97M-V": -0.32}, {"member": "NEt₂", "note": "Its own record lists a doubt.", "r²SCAN+rVV10": -0.43, "CCSD(T) on a cluster": -0.45, "HSE06-D3(BJ)": -0.57, "rev-vdW-DF2": -0.37, "RPBE": 0.0, "ωB97M-V": -0.44}, {"member": "NHSiMe₃", "r²SCAN+rVV10": -0.18, "CCSD(T) on a cluster": -0.21, "HSE06-D3(BJ)": -0.31, "rev-vdW-DF2": -0.16, "RPBE": 0.28, "ωB97M-V": -0.2}, {"member": "NMe₂", "r²SCAN+rVV10": -0.38, "CCSD(T) on a cluster": -0.42, "HSE06-D3(BJ)": -0.52, "rev-vdW-DF2": -0.32, "RPBE": 0.13, "ωB97M-V": -0.41}, {"member": "OMe", "r²SCAN+rVV10": 0.2, "CCSD(T) on a cluster": 0.14, "HSE06-D3(BJ)": -0.01, "rev-vdW-DF2": 0.2, "RPBE": 0.71, "ωB97M-V": 0.15}], "agreement": {"margin": 0.03, "all methods but CCSD(T) on a cluster and RPBE": {"on_each_member's_sign": {"agree": 5, "disagree": 0, "too_close_to_tell": 1}, "on_each_pair's_order": {"agree": 14, "disagree": 0, "too_close_to_tell": 1}}, "all methods": {"on_each_member's_sign": {"agree": 1, "disagree": 3, "too_close_to_tell": 2}, "on_each_pair's_order": {"agree": 14, "disagree": 0, "too_close_to_tell": 1}}, "HSE06-D3(BJ) against r²SCAN+rVV10": {"on_each_member's_sign": {"agree": 5, "disagree": 0, "too_close_to_tell": 1}, "on_each_pair's_order": {"agree": 15, "disagree": 0}, "mean_difference": -0.15, "mean_absolute_difference_as_percent_of_the_mean_size": 49.2, "mean_absolute_difference_in_changes_between_members_as_percent_of_their_mean_size": 7.0}, "rev-vdW-DF2 against r²SCAN+rVV10": {"on_each_member's_sign": {"agree": 6, "disagree": 0}, "on_each_pair's_order": {"agree": 15, "disagree": 0}, "mean_difference": 0.035, "mean_absolute_difference_as_percent_of_the_mean_size": 11.5, "mean_absolute_difference_in_changes_between_members_as_percent_of_their_mean_size": 8.6}, "ωB97M-V against r²SCAN+rVV10": {"on_each_member's_sign": {"agree": 6, "disagree": 0}, "on_each_pair's_order": {"agree": 14, "disagree": 0, "too_close_to_tell": 1}, "mean_difference": -0.0333, "mean_absolute_difference_as_percent_of_the_mean_size": 10.9, "mean_absolute_difference_in_changes_between_members_as_percent_of_their_mean_size": 7.0}, "CCSD(T) on a cluster against r²SCAN+rVV10": {"on_each_member's_sign": {"agree": 6, "disagree": 0}, "on_each_pair's_order": {"agree": 14, "disagree": 0, "too_close_to_tell": 1}, "mean_difference": -0.0517, "mean_absolute_difference_as_percent_of_the_mean_size": 16.9, "mean_absolute_difference_in_changes_between_members_as_percent_of_their_mean_size": 11.4}, "RPBE against r²SCAN+rVV10": {"on_each_member's_sign": {"agree": 2, "disagree": 3, "too_close_to_tell": 1}, "on_each_pair's_order": {"agree": 15, "disagree": 0}, "mean_difference": 0.508, "mean_absolute_difference_as_percent_of_the_mean_size": 166.7, "mean_absolute_difference_in_changes_between_members_as_percent_of_their_mean_size": 22.2}}}]}